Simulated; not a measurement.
{"series": "CH* → C* + H* on Al₃Ti(110)", "what_changes": "the layer that covers the face", "about": "These values are gathered from the members' own records, and the series may have further members that aren't given here. A pair of members is compared in the methods that have both. The methods disagree on it if two put it in opposite orders, each by more than any stated margin, and it's otherwise too close to tell if one is within that margin. Signs are counted likewise. A percentage is null where the mean size is within the margin. Agreement between methods doesn't show that they're right.", "quantities": [{"quantity": "the top above the reactants, in eV", "methods_and_checks": ["Plane-wave PAW DFT. rev-vdW-DF2 made the structures and vibrations, from starts that learned potentials proposed, and r²SCAN+rVV10, optB88-vdW and RPBE are single points on those structures. optB88-vdW is close kin to rev-vdW-DF2, so their agreement shows little. RPBE has no dispersion, so it binds large fragments too weakly, to the slab and to each other. A star marks what is adsorbed. Energies are electronic, with no zero-point energy unless they say so. PET-MAD ran with D3 dispersion. A covered cell keeps its whole layer, and no barrier to getting through that is counted. Against 15 barriers of small molecules on Ru, Rh, Ir and NiAl, derived from measurements (three are those of functionals that match molecular beams, one of them RPBE), the mean absolute error was 0.41 eV (46% of the mean size) in rev-vdW-DF2, 0.50 (55%) in r²SCAN+rVV10, 0.35 (39%) in optB88-vdW and 0.16 (18%) in RPBE. On average rev-vdW-DF2 put the 7 from the gas 0.56 eV (77%) too low, the 5 splittings on the surface 0.29 eV (31%) too low and the 3 recombinations 0.28 eV (22%) too high. In rev-vdW-DF2, 29 differences between them of over 0.2 eV (0.87 on average) were 58% off, and 86% had the right sign. So rev-vdW-DF2 missed our pass mark (0.2 eV and 25%, with differences under 50% off and 85% right in sign). RPBE met it. Trends between faces are barely tested. No measured case had a halogen, a precursor or a large ligand, or was on Mo or a silicide. That check is of clean faces. Among spectators only two values were checked, water's binding among O on Ru and CO's barrier to burning among O on Rh (with 0.44 of a layer, against the measured 0.5), and the mean absolute error was 0.18 eV (20% of the mean size) in rev-vdW-DF2, 0.33 (37%) in r²SCAN+rVV10, 0.18 (21%) in optB88-vdW and 0.27 (30%) in RPBE. These are too few for a pass."], "members": [{"member": "none", "rev-vdW-DF2": 1.22, "r²SCAN+rVV10": 1.34, "optB88-vdW": 1.19, "RPBE": 1.3}, {"member": "C*, 15 in the cell, or 10.7 a nm²", "note": "Its own record lists doubts. ", "rev-vdW-DF2": 1.36, "r²SCAN+rVV10": 1.41, "optB88-vdW": 1.32, "RPBE": 1.39}], "agreement": {"margin": 0.05, "all methods but RPBE": {"on_each_member's_sign": {"agree": 2, "disagree": 0}, "on_each_pair's_order": {"agree": 1, "disagree": 0}}, "all methods": {"on_each_member's_sign": {"agree": 2, "disagree": 0}, "on_each_pair's_order": {"agree": 1, "disagree": 0}}, "r²SCAN+rVV10 against rev-vdW-DF2": {"on_each_member's_sign": {"agree": 2, "disagree": 0}, "on_each_pair's_order": {"agree": 1, "disagree": 0}, "mean_difference": 0.085, "mean_absolute_difference_as_percent_of_the_mean_size": 6.6, "mean_absolute_difference_in_changes_between_members_as_percent_of_their_mean_size": 50.0}, "optB88-vdW against rev-vdW-DF2": {"on_each_member's_sign": {"agree": 2, "disagree": 0}, "on_each_pair's_order": {"agree": 1, "disagree": 0}, "mean_difference": -0.035, "mean_absolute_difference_as_percent_of_the_mean_size": 2.7, "mean_absolute_difference_in_changes_between_members_as_percent_of_their_mean_size": 7.1}, "RPBE against rev-vdW-DF2": {"on_each_member's_sign": {"agree": 2, "disagree": 0}, "on_each_pair's_order": {"agree": 1, "disagree": 0}, "mean_difference": 0.055, "mean_absolute_difference_as_percent_of_the_mean_size": 4.3, "mean_absolute_difference_in_changes_between_members_as_percent_of_their_mean_size": 35.7}}}]}